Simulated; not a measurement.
{"reaction": "Ba(triaz)2 → Ba(triaz) + triaz", "what": "Loss of triaz from bis(1,3-diisopropyltriazenido)barium as a radical, in the gas", "ligands": {"triaz": "1,3-diisopropyltriazenido"}, "about": "Each species is calculated as one uncharged molecule in vacuum, in its lowest form found, whatever its form in a real solid, liquid or vapour. Molecules are chosen to fill series, and some have never been made.", "series": ["Loss of triaz from M(triaz)2 as a radical, in the gas", "Loss of X from BaX2 as a radical, in the gas"], "method": {"program": "The DFT code, in Gaussian basis sets, with all electrons and scalar relativity (X2C).", "structures": "Shapes, conformers and spins were searched with the learned potential OrbMol-v2. The lowest few of each spin were then relaxed in PBE0-D3(BJ), which also gave the harmonic vibrations. That used x2c-TZVPPall on C and H, and the energies' basis on other atoms.", "energies": "Single points on those structures, each with a search for lower electronic states, in x2c-TZVPPall (quadruple zeta from K on) with added diffuse functions, and with no counterpoise correction. Open shells are unrestricted, and so is a singlet where that lowers it. Each species has the spin that is lowest in ωB97M-V, which is the main method. ωB97M(2) is a double hybrid.", "thermal_terms": "An ideal gas at 1 bar, of rigid rotors with PBE0-D3(BJ)'s unscaled harmonic vibrations. The entropy of modes under about 100 cm⁻¹ is damped by Grimme's formula. Only one conformer counts, so entropies and free energies of floppy molecules are rough. All the methods share these terms, and the spin–orbit shift.", "charges_and_bond_orders": "Intrinsic charges and spin populations come from the DFT code's own form of intrinsic atomic orbitals, and bond orders are Wiberg–Mayer indices in similar orbitals.", "spin_orbit_coupling": "Its shift is that of self-consistent two-component PBE0, in a triple-zeta basis with spin–orbit core potentials on heavy atoms. A light degenerate radical has its first-order lowering instead, and a free F, Cl or Br atom has its hydride's shift plus that lowering (an atom's from the DFT code's built-in PBE atom)."}, "check_against_measurements": "This reaction counts as unchecked, as the check had too few cases like it. On 36 measured main-group bond enthalpies (nearly all to H, halogens or alkyls, and none of them to Ga or In), ωB97M-V is off by a mean of 10 kJ/mol (3.1%), and passes the marks that were set beforehand.", "check_of_the_search": "Of 139 random reactions that were searched again, with 2.5 times the effort and other random starts, 0 of 263 species and 2 of 32 saddles came out over 4 kJ/mol lower. The largest fall in a barrier was 41 kJ/mol (13%). The reaction enthalpies moved by a mean of 0.1 kJ/mol (0.04%). That leaves out 1 whose repeat hadn't ended.", "products_less_reactants": {"enthalpy_at_298_K_kJ_per_mol": {"ωB97M-V": 402.1, "PBE0-D3(BJ)": 369.9, "r²SCAN-D4": 358.1, "ωB97M(2)": 388.7}, "agreement": "The 4 values agree on its sign. They span 44 kJ/mol, or 11% of ωB97M-V's.", "its_parts_kJ_per_mol": {"ωB97M-V electronic energy": 406.8, "spin–orbit shift": 0.2, "PBE0-D3(BJ) zero-point energy": -3.9, "heating to 298 K": -1.0}, "PBE0-D3(BJ)_entropy_at_298_K_J_per_mol_K": 223, "ωB97M-V_Gibbs_energy_at_1_bar_kJ_per_mol": {"298 K": 336, "500 K": 287, "700 K": 238}, "D3(BJ)_dispersion's_part_of_PBE0's_value_kJ_per_mol": 27.3}, "the_broken_bond_in_PBE0-D3(BJ)": {"ligand": "triaz", "binds": "by 2 of its 2 possible donor atoms", "distances_Å": {"Ba–N": [2.609, 2.653]}, "sum_of_those_bonds'_orders": 0.4, "ligand's_intrinsic_charge_e": -0.87, "ligand's_Bader_charge_e": -0.8, "electronic_energy_to_part_the_unrelaxed_fragments_kJ_per_mol": 405, "their_relaxation_afterwards_kJ_per_mol": {"the rest": -3, "the ligand": -29}}, "ceilings_on_the_rate": {"method": "A rough ceiling, as no path was searched: the equilibrium constant, times the rate at which the two products would rejoin if every collision of hard spheres 5 Å across did so, and at most kT/h. A barrier to rejoining, a change of spin or the need to line up makes the real rate lower, perhaps by powers of ten. It's the forward rate alone, in the high-pressure limit, so a small molecule at a reactor's pressure can be far slower, and a surface far faster. The rates aren't checked against measurements, and an error of 10 kJ/mol changes one 8-fold at 300 °C. The methods share their entropies, whose error can be tenfold too, and isn't in the spread.", "200 °C": {"log10_of_the_rate_per_s": {"ωB97M-V": -22.8, "PBE0-D3(BJ)": -19.2, "r²SCAN-D4": -17.9, "ωB97M(2)": -21.3}, "spread_across_methods_in_powers_of_ten": 4.9, "in_ωB97M-V": {"set_by": "the products' parting", "ΔH_kJ_per_mol": 400, "log10_of_the_prefactor_of_exp(−ΔH/RT)_per_s": 21.3}}, "300 °C": {"log10_of_the_rate_per_s": {"ωB97M-V": -15.0, "PBE0-D3(BJ)": -12.0, "r²SCAN-D4": -10.9, "ωB97M(2)": -13.7}, "spread_across_methods_in_powers_of_ten": 4.0, "in_ωB97M-V": {"set_by": "the products' parting", "ΔH_kJ_per_mol": 398, "log10_of_the_prefactor_of_exp(−ΔH/RT)_per_s": 21.3}}, "400 °C": {"log10_of_the_rate_per_s": {"ωB97M-V": -9.5, "PBE0-D3(BJ)": -7.0, "r²SCAN-D4": -6.1, "ωB97M(2)": -8.4}, "spread_across_methods_in_powers_of_ten": 3.4, "in_ωB97M-V": {"set_by": "the products' parting", "ΔH_kJ_per_mol": 397, "log10_of_the_prefactor_of_exp(−ΔH/RT)_per_s": 21.3}}}, "species": [{"species": "Ba(triaz)2", "name": "bis(1,3-diisopropyltriazenido)barium", "formula": "C12H28BaN6", "spin": "singlet", "starts_relaxed": {"by the learned potential": 60, "by DFT, until clearly higher": 3}, "in_PBE0-D3(BJ)": {"bonds_to_the_centre": [{"ligand": "triaz", "count": 2, "binds": "by 2 of its 2 possible donor atoms", "distances_Å": {"Ba–N": [2.609, 2.653]}, "sum_of_those_bonds'_orders": 0.4, "ligand's_intrinsic_charge_e": -0.87}], "angles_degrees": {"N–Ba–N": [49, 103, 106, 138]}, "centre's_charge_e": {"intrinsic": 1.74, "Bader": 1.6}, "dipole_moment_D": 4.52, "highest_filled_level_eV": -5.59, "orbital_gap_eV": 4.59, "zero_point_energy_kJ_per_mol": 1064.7, "entropy_at_298_K_J_per_mol_K": 710, "strongest_harmonic_infrared_bands_[cm⁻¹,km/mol]": [[1338, 486], [1397, 381], [1422, 467], [3110, 146], [3128, 222]], "atoms_Å": "Ba 0.000 0.000 0.000; C -3.563 2.112 -0.627; C -3.603 0.694 -1.181; C -4.433 -0.223 -0.300; N -2.259 0.152 -1.297; N -1.757 0.319 -2.471; N -0.531 -0.058 -2.599; C -0.040 0.118 -3.956; C -0.320 -1.124 -4.790; C 1.446 0.423 -3.903; H -3.073 2.132 0.351; H -4.570 2.521 -0.510; H -3.002 2.765 -1.297; H -4.041 0.724 -2.185; H -4.002 -0.287 0.704; H -4.470 -1.232 -0.715; H -5.454 0.149 -0.200; H -0.565 0.966 -4.410; H 0.173 -1.996 -4.350; H -1.392 -1.322 -4.823; H 0.043 -1.004 -5.814; H 1.641 1.334 -3.333; H 1.856 0.556 -4.906; H 1.989 -0.402 -3.431; C -0.241 2.124 4.440; C -1.144 1.995 3.221; C -2.206 0.932 3.433; N -0.364 1.653 2.043; N 0.062 2.697 1.420; N 0.793 2.455 0.387; C 1.154 3.662 -0.339; C 0.175 3.915 -1.478; C 2.577 3.527 -0.850; H -0.815 2.383 5.333; H 0.509 2.898 4.273; H 0.280 1.181 4.628; H -1.632 2.962 3.048; H -1.741 -0.048 3.584; H -2.811 1.150 4.314; H -2.873 0.865 2.571; H 1.099 4.504 0.361; H 0.154 3.065 -2.166; H 0.451 4.806 -2.048; H -0.834 4.055 -1.086; H 3.272 3.364 -0.025; H 2.885 4.423 -1.392; H 2.661 2.678 -1.535"}}, {"species": "Ba(triaz)", "name": "(1,3-diisopropyltriazenido)barium", "formula": "C6H14BaN3", "spin": "doublet", "⟨S²⟩_in_ωB97M-V": 0.751, "starts_relaxed": {"by the learned potential": 32, "by DFT, until clearly higher": 3}, "in_PBE0-D3(BJ)": {"bonds_to_the_centre": [{"ligand": "triaz", "count": 1, "binds": "by 2 of its 2 possible donor atoms", "distances_Å": {"Ba–N": [2.58, 2.581]}, "sum_of_those_bonds'_orders": 0.41, "ligand's_intrinsic_charge_e": -0.93}], "angles_degrees": {"N–Ba–N": [50]}, "centre's_charge_e": {"intrinsic": 0.93, "Bader": 0.81}, "centre's_intrinsic_spin_population": 0.92, "dipole_moment_D": 0.85, "highest_filled_level_eV": -3.1, "orbital_gap_eV": 1.74, "zero_point_energy_kJ_per_mol": 531.7, "entropy_at_298_K_J_per_mol_K": 494, "strongest_harmonic_infrared_bands_[cm⁻¹,km/mol]": [[1341, 119], [1395, 189], [3033, 69], [3115, 92], [3127, 144]], "atoms_Å": "Ba 0.000 0.000 0.000; C 4.598 -0.042 -0.949; C 3.469 -0.899 -1.504; C 3.413 -2.251 -0.813; N 2.197 -0.217 -1.337; N 1.776 0.339 -2.421; N 0.655 0.965 -2.302; C 0.221 1.594 -3.537; C 0.544 3.081 -3.509; C -1.267 1.357 -3.730; H 4.442 0.152 0.115; H 5.563 -0.540 -1.067; H 4.638 0.918 -1.467; H 3.633 -1.047 -2.577; H 2.618 -2.872 -1.230; H 3.225 -2.129 0.258; H 4.358 -2.785 -0.923; H 0.771 1.130 -4.363; H 0.224 3.570 -4.433; H 0.035 3.566 -2.672; H 1.617 3.237 -3.390; H -1.837 1.792 -2.903; H -1.621 1.821 -4.652; H -1.492 0.289 -3.775"}}, {"species": "triaz", "name": "the neutral radical of the 1,3-diisopropyltriazenido ligand", "formula": "C6H14N3", "smiles": "CC(C)[N]N=NC(C)C", "spin": "doublet", "⟨S²⟩_in_ωB97M-V": 0.764}], "run_times": ["search over shapes, conformers and spins, with the learned potential OrbMol-v2, 3 runs (23 to 47 atoms): 58 to 368 s each on 4 vCPUs (AMD EPYC, Intel Xeon).", "PBE0-D3(BJ) relaxations and vibrations, in the DFT code (47 atoms): 920 s on 32 vCPUs (AMD EPYC).", "single points in four functionals, with PBE0's charges and bond orders, in the DFT code (47 atoms): 265 s on 32 vCPUs (AMD EPYC).", "PBE0-D3(BJ) relaxations and vibrations, in the DFT code (24 atoms): 1,122 s on 16 vCPUs (AMD EPYC).", "single points in four functionals, with PBE0's charges and bond orders, in the DFT code (24 atoms): 514 s on 16 vCPUs (AMD EPYC).", "PBE0-D3(BJ) relaxations and vibrations, in the DFT code (23 atoms): 204 s on 8 vCPUs (AMD EPYC).", "single points in four functionals, with PBE0's charges and bond orders, in the DFT code (23 atoms): 75 s on 8 vCPUs (AMD EPYC).", "PBE0 single points without and with spin–orbit coupling, in the DFT code (47 atoms): 55 s on 16 vCPUs (AMD EPYC).", "PBE0 single points without and with spin–orbit coupling, in the DFT code, 2 runs (23 to 24 atoms): 44 to 317 s each on 8 vCPUs (AMD EPYC, Intel Xeon).", "PBE0-D3(BJ) single points of the two unrelaxed fragments, in the DFT code (24 atoms): 45 s on 16 vCPUs (AMD EPYC)."]}